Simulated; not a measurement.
{"formula": "CsRbNpCl6", "space_group": "P-31c", "property": "electric field gradients and quadrupole couplings", "method": {"name": "r²SCAN+U (U = 1 eV on Np)", "program": "dft", "known_error": "In our tests on 74 crystals, none a known magnet or with a U, 83 quadrupole couplings lay typically 10% from the measured ones, but small ones can be far off, and in four salts with nearly degenerate d orbitals Fe's Mössbauer splittings were mostly 1.6 to 3 times too large."}, "notes": ["The gradients are for atoms at rest. Vzz is the tensor's principal value of largest size. A coupling is the size of eQVzz/h, for the isotope's tabulated quadrupole moment Q (Stone, IAEA, INDC(NDS)-0833, 2021).", "Spin–orbit coupling is left out, which can move the gradients at and beside Np. In our tests it moved some heavy elements' by next to nothing, and Bi's in Bi₂Se₃ by over half.", "The gradients are those of the magnetic state, whose order, uneven filling of the orbitals or slight distortion can give a site a gradient or an asymmetry that the structure's symmetry forbids. Where it makes a site's atoms differ, the largest is given. An NQR line leaves out the hyperfine field of that order, which would split it.", "The remaining notes are on the crystal's structure and ground state.", "The ground state's moments on neptunium are the spins alone, without the orbital moments that spin–orbit coupling brings. The real moments on neptunium, and their order, may be quite different, or they may vanish.", "With spin–orbit coupling a gap in r²SCAN+U is usually too narrow, so it needn't be nearer the real one than the gap without.", "r²SCAN+U can choose the wrong magnetic order, or give one to a crystal that really has none."], "caution": "The crystal's structure or ground state is in some doubt; see the notes after the results.", "values": {"sites": {"Cs": {"Vzz_1e21_V_per_m2": 3.65, "asymmetry": 0.0, "isotope": "133Cs", "quadrupole_coupling_size_MHz": 0.303, "highest_NQR_line_MHz": 0.065}, "Rb": {"Vzz_1e21_V_per_m2": 3.55, "asymmetry": 0.0, "isotope": "87Rb", "quadrupole_coupling_size_MHz": 11.5, "highest_NQR_line_MHz": 5.73}, "Np": {"Vzz_1e21_V_per_m2": null}, "Cl": {"Vzz_1e21_V_per_m2": 5.23, "asymmetry": 0.33, "Vzz_axis": "towards a neighbouring Np", "isotope": "35Cl", "quadrupole_coupling_size_MHz": 10.3, "highest_NQR_line_MHz": 5.26}}}, "structure": {"cell": {"a": 8.305, "c": 11.325}, "sites": [["Cs", "2c", "1/3", "2/3", 0.25], ["Rb", "2b", 0, 0, 0], ["Np", "2d", "2/3", "1/3", 0.25], ["Cl", "12i", 0.0794, 0.4015, 0.6187]], "relaxed_in": "r²SCAN+U (U = 1 eV on Np)", "starting_structure": "a calculated one from the Alexandria database"}, "ground_state": {"method": "r²SCAN+U", "program": "dft", "energy_above_hull_meV_per_atom": 41, "magnetic_order": "ferromagnetic", "kind_of_order_is_decided_in_this_method": false}, "notes_on_the_results": {"notes": ["In 10²¹ V/m², Vzz comes out as +4.27 (asymmetry 0.00) at Np. That isn't given as a value, since the f shell may be partly filled, and this calculation can't be relied on for which of its orbitals are filled.", "By Löwdin's projections, Cl's p orbital along the axis of Vzz holds 1.74 electrons, and the two across it 1.85 each on average. These counts move charge from anions to cations, so they compare only between sites with like neighbours, and to about 0.03 electron. In our tests an imbalance of under 0.2 electron followed the gradient poorly.", "The remaining notes are on the crystal's structure and ground state.", "The magnetic order is undecided, since the lowest states are too close to rank with confidence. The spins lie 7.4 Å or more apart and hardly couple, so they would be paramagnetic at all but the lowest temperatures.", "The gap depends on the order: in r²SCAN+U and on the same k-points, another state, with opposed spins and no net moment, has a gap that is 0.09 eV wider.", "The electrons with a U may settle in several states, and this is the lowest that a search found in this cell."]}, "run_times": {"this_property": ["r²SCAN+U single point with electric field gradients (18 atoms, 81 k-points, spin-polarised): 57 s on 16 vCPUs (Intel Xeon).", "r²SCAN+U single point (18 atoms, 81 k-points, spin-polarised): 76 s on 16 vCPUs (Intel Xeon).", "Together these used 35 vCPU-minutes."]}}